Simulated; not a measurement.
{"material": "amorphous B₅₃Mg₄₇ oxynitride with 29% N", "nominal_atomic_percent": {"B": 25.18, "Mg": 22.33, "N": 15.22, "O": 37.27}, "how_its_cells_were_made": "The learned potential PET-MAD-S 1.6 cooled 6 melts of about 100 atoms (starting temperature 2700 to 3300 K) at 74 to 91 K/ps, with its pressure corrected to DFT's, to 45% of their starting temperature, and then to 300 K in a few ps. VASP, in r²SCAN+rVV10 without spin, then relaxed each glass's atoms and volume at 0 K. Springs kept the hot anions from pairing. So fast a quench leaves more disorder than a real glass has, and the composition may really crystallise or unmix.", "caution": "Some of these results are doubtful; see the notes after them.", "cell": "Number 5 of 6. One cell's values scatter about the glass's.", "atoms_in_the_cell": {"B": 26, "Mg": 23, "N": 16, "O": 38}, "structure": {"method": "A learned potential's quench, last relaxed in r²SCAN+rVV10 by our DFT code.", "cubic_cell_side_angstrom": 10.24, "positions_angstrom": {"B": [[3.05, 0.05, 8.41], [7.2, 6.7, 1.12], [4.35, 1.19, 3.45], [7.95, 8.53, 9.71], [1.95, 8.39, 9.61], [2.9, 6.29, 0.13], [3.66, 3.24, 4.46], [5.56, 3.28, 3.0], [7.56, 6.58, 5.01], [0.87, 8.49, 1.54], [9.24, 3.68, 6.68], [2.13, 1.59, 10.2], [9.92, 3.47, 1.81], [4.31, 3.81, 7.46], [7.62, 0.32, 8.36], [1.0, 5.87, 8.72], [7.87, 0.86, 5.27], [5.67, 7.16, 6.81], [1.9, 4.97, 4.26], [6.91, 10.05, 1.13], [7.34, 5.04, 2.87], [5.81, 4.16, 9.12], [0.92, 9.31, 7.35], [3.84, 7.52, 4.94], [0.02, 1.38, 3.17], [0.01, 0.31, 5.44]], "Mg": [[1.97, 4.46, 1.54], [4.37, 5.77, 2.72], [7.26, 1.51, 2.87], [5.2, 1.27, 6.4], [1.65, 4.39, 6.7], [3.38, 7.47, 7.82], [6.53, 3.78, 5.35], [5.49, 8.62, 2.65], [5.4, 7.71, 9.95], [5.34, 1.11, 9.7], [3.52, 9.73, 1.06], [1.87, 1.91, 5.63], [7.24, 3.21, 0.55], [9.22, 1.02, 0.43], [9.54, 6.05, 0.43], [2.34, 9.75, 3.9], [7.95, 5.82, 8.12], [8.45, 8.48, 6.53], [0.12, 1.58, 8.1], [1.08, 7.12, 5.89], [8.81, 9.12, 3.27], [9.8, 6.2, 3.26], [3.4, 3.91, 9.69]], "N": [[3.72, 1.75, 4.58], [0.82, 0.29, 6.65], [6.84, 3.74, 2.51], [2.03, 9.11, 8.34], [0.15, 3.08, 6.79], [3.24, 0.74, 9.7], [6.99, 6.93, 6.31], [4.72, 4.01, 3.84], [7.66, 7.17, 10.0], [2.46, 3.86, 4.95], [8.82, 10.14, 5.37], [3.18, 7.71, 10.06], [6.93, 1.73, 5.0], [1.75, 5.58, 9.9], [0.72, 0.78, 4.27], [8.01, 5.93, 1.97]], "O": [[9.27, 0.73, 2.5], [5.17, 3.23, 6.64], [9.15, 2.99, 0.83], [7.02, 1.22, 0.84], [0.83, 1.26, 9.88], [4.85, 4.84, 8.33], [0.73, 5.59, 4.8], [5.87, 6.98, 1.5], [0.29, 2.7, 2.82], [10.15, 7.91, 2.31], [7.19, 5.42, 4.28], [1.76, 6.17, 7.53], [2.41, 5.52, 3.12], [2.41, 2.74, 0.67], [7.08, 4.52, 9.28], [7.02, 9.73, 2.59], [0.79, 8.31, 0.14], [3.75, 0.33, 7.32], [0.07, 4.79, 1.86], [2.6, 8.1, 5.08], [3.04, 3.45, 7.76], [9.88, 5.78, 8.69], [8.6, 1.15, 8.72], [8.14, 9.45, 0.49], [5.31, 3.1, 9.84], [8.6, 7.35, 4.55], [4.12, 10.13, 3.01], [5.6, 9.53, 0.61], [1.87, 9.25, 2.04], [7.92, 9.1, 8.41], [5.36, 7.59, 8.05], [3.76, 5.44, 0.83], [8.12, 4.31, 6.61], [4.4, 6.98, 6.1], [0.08, 8.26, 7.03], [4.54, 7.44, 3.79], [5.24, 1.93, 2.65], [6.37, 0.66, 8.02]]}}, "density": {"method": "The volume that VASP's r²SCAN+rVV10 gave after the learned potential's quench.", "known_error": "It was 4% from the measured density (root mean square) in 45 oxide glasses and dense films.", "g_per_cm3": 2.59}, "thermal_conductivity": {"method": "Calculated by the harmonic theory of Allen and Feldman, in r²SCAN+rVV10 without spin, by our plane-wave PAW DFT code. That relaxed the cell's atoms again at its volume, to 0.003 eV/Å, and found its force constants by perturbation theory, at 500 eV and Γ. They were interpolated to 4×4×4 wavevectors, with the long-ranged forces of the Born charges. A mode's diffusivity sums its couplings to the others by the heat flux, and we gave that sum's delta function a Gaussian's standard deviation of 1.5 meV, which is four spacings of the lower half of the modes. The modes have Bose–Einstein statistics, and the structure is frozen at every temperature. Anharmonicity, the long free paths of sound waves, any electrons' heat and a film's interfaces are left out.", "known_error": "It usually reads low, and it failed its check on films. For about 55 bulk oxide glasses at room temperature, it gave a median 0.8 of the measured value, and 0.65 to 1.1 for eight in ten. About a quarter of those were measured as diffusivities, which we multiplied by our own heat capacities. For 19 oxide and nitride films the median was 0.8 too, but that range was 0.5 to 1.6, and it predicted the changes between one laboratory's films no better than assuming none. In–Zn and In–Ga–Zn oxides read 0.45 to 0.75, and no oxide of Hf or Zr could be checked. Other temperatures are nearly unchecked, and the cold values can be much lower still, as Si₃N₄'s was at 100 K.", "at_300_k_w_per_m_k": 1.02, "along_x_y_and_z_at_300_k_w_per_m_k": [1.04, 0.994, 1.02], "by_temperature_w_per_m_k": {"100 K": 0.507, "150 K": 0.72, "200 K": 0.859, "250 K": 0.952, "300 K": 1.02, "400 K": 1.1, "500 K": 1.16, "600 K": 1.19}}, "dielectric_response": {"method": "Perturbation theory in r²SCAN+rVV10 by our DFT code, on a shifted 2×2×2 mesh, with the ions' part from the harmonic modes at Γ. One soft mode can dominate that part in a cell.", "known_error": "These weren't themselves checked against measurements. In 356 oxide cells both constants were a median 2% above those of a method in VASP, whose static constant erred by about 25% against measured oxides. That one was 1.6 to 1.8 times too high for five of nine films with much La or Zr, and only 0.4 to 0.6 of the four highest measured constants, those of Nb₂O₅, SrTa₂O₆, LaLuO₃ and a bismuth borate.", "electronic_dielectric_constant": 2.93, "static_dielectric_constant": 9.24, "mean_born_charges_e": {"B": 1.97, "Mg": 2.05, "N": -2.03, "O": -1.73}}, "notes_on_the_results": {"caution": ["In this cell, as last relaxed in r²SCAN+rVV10 by our DFT code, boron has only two neighbours within 2 Å at 2 of 26 sites. The learned potential's fast quench often leaves such atoms, which a real glass needn't have. In r²SCAN+rVV10, cells with them typically have a harmonic mode at 1,800 to 2,100 cm⁻¹, which cells without them lack."]}, "run_times": ["r²SCAN+rVV10 relaxation, perturbation theory with a field and Allen–Feldman sums in our DFT code (103 atoms): 370 s on 16 vCPUs (AMD EPYC)."]}